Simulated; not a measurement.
{"fragment": "MoCl4", "formula": "MoCl4", "face": "tetragonal MoSi₂(110)", "about": "Part of a network of reactions for the thermal atomic layer deposition of MoSi2 on itself. The slab was cut from the crystal at rev-vdW-DF2's lattice (a = 3.215, c = 7.867 Å), and is 6.8 Å thick, with its lowest 50% of atoms held and Mo and Si outermost. In rev-vdW-DF2 its surface energy is 8% above that of the lowest face that was tried, (112), at chemical potentials midway between those of the film's equilibria with its two neighbouring solids. In rev-vdW-DF2's tests of this slab with Cl, CO and an adatom, a finer k-mesh than the energies' moved an energy of adsorption by up to 0.005 eV (0.2%), a wider cell (where the site was the same) by 0.007 eV (0.3%), and more held layers by 0.04 eV (2.1%), where the percentages are of those energies' mean size. The film is taken to be this form of the crystal, though it may grow in another, or be amorphous.", "method": "Plane-wave PAW DFT. rev-vdW-DF2 made the structures and vibrations, from starts that learned potentials proposed, and r²SCAN+rVV10, optB88-vdW and RPBE are single points on those structures. optB88-vdW is close kin to rev-vdW-DF2, so their agreement shows little, and RPBE has no dispersion, so it binds large fragments too weakly. A star marks what is adsorbed. Each fragment is alone in its cell on a clean face, where a film that grows is crowded and rough. Energies are electronic, with no zero-point energy unless they say so. The slab is Mo28Si56, with its lowest 42 atoms held, in a cell of 1.25 nm² by 22.5 Å, with a dipole correction. Its k-mesh is 2×2 shifted for structures and 3×3 for energies, which are extrapolated from a Gaussian smearing of 0.2 eV. Each energy had a search for lower electronic states. rev-vdW-DF2's also tested for a magnet, and the other methods have spin only where it found one. Free molecules and solids were relaxed in rev-vdW-DF2 too, in cells and meshes of their own, and each method has one cutoff for them and the slab. Atoms count as bonded within 1.22 times the sum of their covalent radii plus 0.1 Å, and hollows of different stacking aren't told apart. Wavenumbers are with the slab held still, so by the reduced mass the stretch of a bond to one of its atoms is too low, by up to about half where that atom is much the lighter.", "search": "The learned potential PET-MAD relaxed 112 starts, which were made by bringing the free molecule down onto the face, and as that could put its centre on the slab, 72 more that were docked. It then tried 96 changes to the lowest. Another learned potential relaxed 144 more starts. DFT relaxed 2 of the proposed structures.", "known_errors": ["Against 9 binding energies of H, O and small molecules on Ru, Rh and Ir, derived from measurements, the mean absolute error was 0.33 eV (29% of the mean size) in rev-vdW-DF2, 0.49 (43%) in r²SCAN+rVV10, 0.33 (29%) in optB88-vdW and 0.29 (25%) in RPBE. In rev-vdW-DF2, all of them were too strong. RPBE's error is mostly that of NH₃ and two alkanes, which it binds too weakly or not at all. In rev-vdW-DF2, 7 differences between them of over 0.2 eV (0.61 on average) were 25% off, and 100% had the right sign. So rev-vdW-DF2 missed our pass mark (0.2 eV and 25%, with differences under 50% off and 85% right in sign). Trends between faces are barely tested. No measured case had a halogen, a precursor or a large ligand, or was on Mo or a compound.", "In all 26 whole reactions that were checked against tabulated enthalpies (of metal halides, carbonyls and RuO₄), all four methods put the way from the gaseous precursor to the film too far uphill, by a mean 1.6 to 1.9 eV a molecule (47% to 57% of the mean size). Their spread doesn't show this error, and how it's shared among the steps is unknown.", "A random 75 early fragments were searched again, about three times as hard and from another seed. In rev-vdW-DF2 that found a state over 0.1 eV lower (3% of a mean formation energy) in 6 of them, by at most 0.8 eV. The larger ones among them had had about 50 to 65 starts on PET-MAD, where later ones have 112."], "first_starts_that_became_something_else_on_PET-MAD": {"MoCl3* + Cl*": 1}, "adsorption_energy_eV": {"reaction": "MoCl4(g) → MoCl4*", "unpaired_electrons_in_the_gas": 2, "rev-vdW-DF2": -5.08, "r²SCAN+rVV10": -5.08, "optB88-vdW": -4.99, "RPBE": -3.08, "range": "2.00 eV, 44% of their mean size (0.09 eV without RPBE)", "signs": "agree"}, "formation_energy_eV": {"reaction": "Mo(solid) + 4 HCl(g) → MoCl4* + 2 H2(g)", "rev-vdW-DF2": -5.55, "r²SCAN+rVV10": -5.91, "optB88-vdW": -5.79, "RPBE": -3.77, "range": "2.14 eV, 41% of their mean size (0.36 eV without RPBE)", "signs": "agree"}, "desorption": {"about": "Whole, by detailed balance with an ideal gas, assuming that every collision sticks with no barrier, on 15 sites a nm². It may react sooner. The adsorbate's atoms vibrate harmonically on a rigid slab, with imaginary modes and those under 50 cm⁻¹ raised to that, which understates the entropy of what is loosely bound.", "°C": [200, 300, 400], "rev-vdW-DF2_zero_point_change_on_adsorbing_eV": 0.03, "free_energy_of_adsorption_at_10_Pa_eV": {"rev-vdW-DF2": [-3.6, -3.31, -3.02], "r²SCAN+rVV10": [-3.6, -3.31, -3.02], "optB88-vdW": [-3.51, -3.22, -2.92], "RPBE": [-1.6, -1.31, -1.02]}, "log10_rate_constant_per_s": {"rev-vdW-DF2": [-34.6, -25.4, -18.9], "r²SCAN+rVV10": [-34.7, -25.4, -19.0], "optB88-vdW": [-33.7, -24.6, -18.3], "RPBE": [-13.4, -7.8, -4.0], "range": [21.3, 17.6, 15.0], "range_without_RPBE": [1.0, 0.8, 0.7]}}, "in_rev-vdW-DF2": {"bonded": "Mo to 2 Mo and 2 Si; Cl to 1 Mo (×4)", "bonds_to_the_slab_Å": {"Mo1–Si(s)": [2.49, 2.49], "Mo1–Mo(s)": [3.07, 3.07], "Cl2–Mo(s)": [2.51], "Cl3–Mo(s)": [2.51], "Cl4–Mo(s)": [2.92], "Cl5–Mo(s)": [2.93]}, "own_bonds_Å": {"Mo1–Cl2": 2.41, "Mo1–Cl3": 2.41, "Mo1–Cl4": 2.47, "Mo1–Cl5": 2.47}, "bader_charge_e": -1.24, "bader_charges_e": {"Mo1": 0.97, "Cl2": -0.55, "Cl3": -0.55, "Cl4": -0.56, "Cl5": -0.56}, "work_function_eV": {"clean": 4.45, "with_it": 4.92}, "d_band_centre_of_the_bonded_atoms_when_clean_eV": -0.11, "moment_of_the_cell_μB": 0.75, "largest_move_of_a_slab_atom_Å": 0.09, "wavenumbers_cm-1": "66 68 72 129 130 135 139 144 195 197 209 246 256 296 316", "poses_and_their_eV_above_it_on_the_structures_mesh": [["Mo to 2 Mo and 2 Si; Cl to 1 Mo (×4)", 0.0], ["Mo to 2 Mo and 2 Si; Cl to 1 Mo (×2); Cl to 1 Mo and 1 Si (×2)", 0.29]], "structure_Å": "Mo1 0.00 0.00 2.05; Cl2 0.45 2.33 2.49; Cl3 -0.45 -2.33 2.49; Cl4 -2.39 0.47 2.46; Cl5 2.39 -0.47 2.46; Si(s) 1.31 -0.25 -0.06; Si(s) -1.31 0.25 -0.06; Mo(s) 0.43 2.23 -0.02; Mo(s) -0.43 -2.23 -0.02; Mo(s) -3.82 0.74 -0.08; Mo(s) 3.82 -0.74 -0.08"}, "run_times": ["a search for a fragment's poses with the learned potential PET-MAD (89 atoms): 1,693 s on 16 vCPUs (Intel Xeon).", "relaxations with a learned potential, and not DFT (89 atoms): 28 s on one shared H100.", "rev-vdW-DF2 relaxation of a slab, 3 runs (84 to 89 atoms): 23 to 114 s each on 16 vCPUs (AMD EPYC).", "rev-vdW-DF2 single point on a slab, with a search for lower electronic states, 3 runs (84 to 89 atoms): 35 to 324 s each on 16 vCPUs (AMD EPYC, Intel Xeon).", "r²SCAN+rVV10 single point on a slab, with a search for lower electronic states, 2 runs (84 to 89 atoms): 251 to 352 s each on 16 vCPUs (AMD EPYC, Intel Xeon).", "optB88-vdW single point on a slab, with a search for lower electronic states, 2 runs (84 to 89 atoms): 63 to 280 s each on 16 vCPUs (AMD EPYC, Intel Xeon).", "RPBE single point on a slab, with a search for lower electronic states, 2 runs (84 to 89 atoms): 101 to 315 s each on 16 vCPUs (Intel Xeon).", "rev-vdW-DF2 force constants of an adsorbate by finite differences in the DFT code (89 atoms): 1,499 s on 16 vCPUs (Intel Xeon)."]}